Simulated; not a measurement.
{"property": "the formation energy and dipole of a step, from a vicinal face", "crystal": "hcp Ti", "terrace": "(0001)", "step": "the close-packed steps (A and B in turn)", "vicinal_face": "(01-16)", "PBEsol_sizes_ang": {"terraces' width": 7.53, "step's period": 2.9, "step's height": 2.3}, "series": ["The close-packed steps (A and B in turn) on Ti(0001), by the terraces' width", "The close-packed steps (A and B in turn) between (0001) terraces, on the (01-16) faces of hcp crystals, by the crystal"], "method": "Plane-wave PAW DFT in VASP 6.6.1, in r²SCAN+rVV10, PBEsol, RPBE and LDA, with the dataset Ti_pv (made for PBE), a cutoff of 400 eV and 0.3 eV of first-order Methfessel–Paxton smearing, from which the energies are extrapolated to none. In rVV10, b is 11.95. PBEsol relaxed the atoms, keeping their symmetry, until no force passed 0.005 eV/Å, with rough real-space projectors and 16 k-points in the whole zone. Each method's energy is a single point on that structure, stretched to the method's own bulk lattice, on 96 k-points in PBEsol and as dense a mesh in the others. Each slab's energy includes a small correction for the truncation of its Ewald sum. The runs have no spin. There is no spin–orbit, zero-point or thermal term. No reconstruction was tried, though some real faces and edges have one.", "definitions": "A vicinal face is a regular staircase of terraces and steps, each one layer high. The step's energy is the face's energy less that of its terraces, for each period or length of step, so it includes the steps' interaction at this spacing. The terraces' part is read from a straight line through the energies of relaxed flat slabs of 3 to 11 layers, whose single points have 1444 k-points, at as many Ti atoms for the area projected on the terrace. That fit, and the mean that gives the terrace's work function, weight the thicker slabs more. The crystal's two sorts of layer take turns, so the values are means over the two steps of a cell. The dipole is the fall in the work function from the flat terrace's, times the face's area for each period of step and the vacuum's permittivity, and is positive with its positive end outward. Each slab was cut from the bulk crystal with a centre of inversion, so that its two faces are alike, and no atom is held. Lengths are in Å, and atoms are listed from the outermost in. Neighbours are those within 3.41 Å as cut. An atom's move and the mean change in its distances to them are from the slab as cut. Its d centre is the mean energy of its filled d states, relative to the Fermi level.", "known_errors": "This method missed our check against 13 measured step energies, some of which are free energies at high temperature. r²SCAN+rVV10's median error was 17% (PBEsol 11%, LDA 14%, RPBE 41%), within our mark of 20%, but only 61% of clearly different pairs came in the right order, where we asked for 80%. Its eight values on Cu, Ag, Pt and Pb were all within 20%, and two on TiN(100) within 31%. On Nb(110) it was five times the measured value, whose surface probably held oxygen. Its dipoles were 28% under the measured one on Cu(111), and 76% under on Pt(111). In PBEsol tests, steps' energies on Cu(111), Cu(100), Ru(0001), Mo(110) and Ir(111) stayed within ±1.5% in slabs 16 to 24 Å thick. Al's were up to 17% higher at 18 Å than at 24 Å with a denser k-mesh and wider smearing, and their dipoles were up to 3.5 times as large, or of the other sign. From 24 to 36 Å, four of Al's then stayed within ±3%, though their dipoles still moved by 10 to 28%. One on Ir(110) varied by ±9% from 18 to 30 Å, one on Pb(100) by ±10% from 18 to 24 Å, and one on Pb(111) by ±13% from 18 to 36 Å. On wide terraces of Cu and Ag, a k-mesh 1.7 times as dense each way moved them by 1 to 3%. Relaxing in each method moved those on Cu, Ru, Mo and TiN(100) by at most 0.5%. None of 13 steps found a lower structure when shaken in a cell twice as long.", "step_energy_meV_per_period": {"r²SCAN+rVV10": 242, "PBEsol": 253, "RPBE": 215, "LDA": 266}, "step_energy_meV_per_ang": {"r²SCAN+rVV10": 82.6, "PBEsol": 87.1, "RPBE": 72.6, "LDA": 92.7}, "changes_in_PBEsol's_energy_per_period_in_numerical_checks": {"a slab about 13 Å thick in place of 18": "-7 meV (3%)", "a k-mesh about 1.25 times as coarse each way": "+0 meV (0%)", "the two flat slabs of the nearest thicknesses in place of the line through all": "-1 meV (0%)"}, "trial_with_spin": "In r²SCAN+rVV10, on the relaxation's k-mesh and begun with 1 μB on each transition-metal atom, the thinner slab kept up to 0.82 μB on an atom, and changed in energy by -119 meV for each period of step, with its terrace and all that lies beneath.", "vicinal_face's_surface_energy_J_per_m2": {"r²SCAN+rVV10": 2.467, "PBEsol": 2.248, "RPBE": 1.909, "LDA": 2.333}, "vicinal_face's_work_function_eV": {"r²SCAN+rVV10": 4.01, "PBEsol": 3.93, "RPBE": 3.71, "LDA": 4.1}, "step_dipole_debye_per_period": {"PBEsol": 0.355, "RPBE": 0.354, "LDA": 0.334}, "change_in_PBEsol's_dipole_on_the_thinner_slab": "+0.001 debye (0%)", "in_PBEsol": {"missing_neighbours_per_period_beyond_the_terraces'": 2.0, "estimate_from_the_terrace's_energy_and_square_roots_of_neighbour_counts_meV_per_period": 735, "fall_in_the_step's_energy_by_relaxation_meV_per_period": 40, "slab": {"face": "(01-16)", "atoms": {"Ti": 48}, "thickness_in_the_terrace's_layers": 8.0, "cell_ang": [[2.9, 0.0, 0.0], [0.0, 15.751, 0.0], [0.0, 0.0, 29.1]], "upper_face's_atoms_that_lack_neighbours": ["Ti at 0.72 8.30 22.91; 7 neighbours; moved by +0.00 -0.04 -0.18; bonds -3.3%; d centre -1.01 eV", "Ti at 0.72 15.60 22.63; 7 neighbours; moved by +0.00 +0.19 -0.22; bonds -2.4%; d centre -0.98 eV", "Ti at 2.17 6.04 22.34; 9 neighbours; moved by +0.00 +0.10 -0.02; bonds -0.9%; d centre -1.10 eV", "Ti at 2.17 13.18 22.06; 9 neighbours; moved by +0.00 +0.17 -0.06; bonds -0.2%; d centre -1.10 eV", "Ti at 0.72 3.40 21.63; 9 neighbours; moved by +0.00 -0.13 +0.01; bonds +0.4%; d centre -1.05 eV", "Ti at 0.72 10.59 21.34; 10 neighbours; moved by +0.00 -0.02 -0.04; bonds -0.3%; d centre -1.12 eV", "Ti at 2.17 1.09 20.77; 11 neighbours; moved by +0.00 -0.04 -0.12; bonds -1.9%; d centre -1.25 eV"]}}, "terrace's_surface_energy_J_per_m2": {"r²SCAN+rVV10": 2.404, "PBEsol": 2.164, "RPBE": 1.844, "LDA": 2.24}, "terrace's_work_function_eV": {"PBEsol": 4.52, "RPBE": 4.27, "LDA": 4.66}, "bulk_lattices_ang": {"r²SCAN+rVV10": {"a": 2.929, "c": 4.629}, "PBEsol": {"a": 2.9, "c": 4.59}, "RPBE": {"a": 2.965, "c": 4.694}, "LDA": {"a": 2.864, "c": 4.539}}, "doubts": ["Some of these results are doubtful; see the notes after them."], "notes_on_the_results": {"doubts": ["In r²SCAN+rVV10, spin lowers the thinner slab by 119 meV for each period of step, so that method's values, which are without spin, aren't of its lowest state. The other methods weren't tried with spin."]}, "run_times": ["r²SCAN+rVV10 fit of a bulk lattice, in VASP (2 atoms): 1,013 s on 16 vCPUs (AMD EPYC).", "PBEsol fit of a bulk lattice, in VASP (2 atoms): 333 s on 16 vCPUs (AMD EPYC).", "RPBE fit of a bulk lattice, in VASP (2 atoms): 161 s on 16 vCPUs (AMD EPYC).", "LDA fit of a bulk lattice, in VASP (2 atoms): 251 s on 16 vCPUs (AMD EPYC).", "PBEsol relaxation of a slab, in VASP, 2 runs (34 to 48 atoms): 862 to 1,137 s each on 32 vCPUs (AMD EPYC, Intel Xeon).", "r²SCAN+rVV10 single point of a slab, in VASP, 3 runs (34 to 48 atoms): 641 to 4,848 s each on 32 vCPUs (AMD EPYC).", "PBEsol relaxation of a slab, in VASP, 9 runs (3 to 11 atoms): 34 to 624 s each on 16 vCPUs (AMD EPYC, Intel Xeon).", "r²SCAN+rVV10 single point of a slab, in VASP, 9 runs (3 to 11 atoms): 139 to 1,280 s each on 16 vCPUs (AMD EPYC, Intel Xeon).", "PBEsol single point of a slab, in VASP, 3 runs (34 to 48 atoms): 912 to 2,710 s each on 32 vCPUs (AMD EPYC).", "PBEsol single point of a slab, in VASP, 9 runs (3 to 11 atoms): 32 to 326 s each on 16 vCPUs (AMD EPYC).", "RPBE single point of a slab, in VASP (48 atoms): 1,676 s on 32 vCPUs (AMD EPYC).", "RPBE single point of a slab, in VASP, 9 runs (3 to 11 atoms): 46 to 344 s each on 16 vCPUs (AMD EPYC, Intel Xeon).", "LDA single point of a slab, in VASP (48 atoms): 2,206 s on 32 vCPUs (AMD EPYC).", "LDA single point of a slab, in VASP, 9 runs (3 to 11 atoms): 37 to 457 s each on 16 vCPUs (AMD EPYC)."]}